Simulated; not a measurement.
{"formula": "ZrTaRu2", "space_group": "Fm-3m", "property": "magnetic ground state among collinear orders", "method": {"name": "r²SCAN", "program": "dft", "known_error": "On metals with no moment on V to Ni or in an f shell in our tests, it told rightly whether a magnet has a net moment or is an antiferromagnet in 4 of 7, gave moments to 7 of 18 that have no magnetic order, and made weak magnets' moments several times too large. Its competing phases and elements may have used any of our builds. Put on one zero, their energies agreed within 0.13 meV per atom in nine of ten, but about one magnetic run in fifty ended in another state."}, "notes": ["The moments are spins alone, and a site's is that within a sphere whose radius is about 0.4 of its atom's shortest bond.", "The values with spin–orbit coupling rest on a further run, with no atom moved and the spins started along c. All the others leave it out.", "The polarisation is averaged over about 0.1 eV."], "caution": "Some of these results are doubtful; see the notes after them.", "structure": {"cell": {"a": 6.407}, "sites": [["Zr", "4a", 0, 0, 0], ["Ta", "4b", 0.5, 0.5, 0.5], ["Ru", "8c", 0.25, 0.25, 0.25]], "relaxed_in": "r²SCAN", "starting_structure": "a calculated one from the Alexandria database"}, "values": {"magnetic_order": "ferromagnetic", "kind_of_order_is_decided_in_this_method": false, "net_moment_μB_per_formula_unit": 0.33, "magnetisation_T": 0.058, "site_moments_μB": {"Ru": 0.22}, "spin_polarisation_at_fermi_level_percent": 46, "with_spin_orbit": {"sizes_of_spin_moments_μB": {"Ru": 0.2}, "net_spin_moment_μB_per_formula_unit": 0.31}, "without_it_on_the_same_k_points": {"sizes_of_spin_moments_μB": {"Ru": 0.22}, "net_spin_moment_μB_per_formula_unit": 0.35}, "list_of_orders": [{"order": "no moments", "energy_meV_per_magnetic_atom": -0.1}, {"order": "parallel spins", "energy_meV_per_magnetic_atom": 0}]}, "ground_state": {"method": "r²SCAN", "program": "dft", "energy_above_hull_meV_per_atom": 57}, "notes_on_the_results": {"notes": ["By their coarse meshes of k-points, the list's energies can be several meV off.", "The magnetic order is undecided, since the lowest states are too close to rank with confidence. One of them has no moments, and the values are for another. DFT often gives a metal weak moments that the real one lacks, so this one's may not be real.", "This is the lowest state found from seven collinear starts. The list's distances and energies, per Ru, are from rougher runs with fewer k-points, on the structure relaxed from parallel spins. With the two compared states relaxed and with the full k-points, the best other state lies 1.2 meV per Ru higher."]}}